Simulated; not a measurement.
{"formula": "CoInZrS3", "space_group": "Cmcm", "property": "magnetic ground state among collinear orders", "method": {"name": "r²SCAN", "program": "dft", "known_error": "On insulators without a U in our tests, it told rightly whether a magnet has a net moment or is an antiferromagnet in 124 of 135, missed measured ordered moments by 0.4 μB on average, and gave an order to 9 of 22 that really have none. Its competing phases and elements may have used any of our builds. Put on one zero, their energies agreed within 0.13 meV per atom in nine of ten, but about one magnetic run in fifty ended in another state."}, "notes": ["The moments are spins alone, and a site's is that within a sphere whose radius is about 0.4 of its atom's shortest bond.", "r²SCAN's large moments can open a gap in a chalcogenide or pnictide of Fe, Co or Ni that is really a metal, as FeSe is, though a real gap may also be over twice as wide.", "r²SCAN puts the magnetic metals Cr, Fe and Co too low in energy beside many of their compounds, so this crystal's energy above the hull may be too high."], "caution": "Some of these results are doubtful; see the notes after them.", "structure": {"cell": {"a": 3.66, "b": 14.034, "c": 9.805}, "sites": [["Co", "4c", 0, 0.4535, 0.25], ["In", "4c", 0, 0.7319, 0.25], ["Zr", "4a", 0, 0, 0], ["S", "4c", 0, 0.0576, 0.25], ["S", "8f", 0, 0.3741, 0.0498]], "relaxed_in": "r²SCAN", "starting_structure": "a calculated one from the Open Quantum Materials Database"}, "values": {"magnetic_order": "antiferromagnetic", "kind_of_order_is_decided_in_this_method": true, "net_moment_μB_per_formula_unit": 0.0, "site_moments_μB": {"Co": [1.74, -1.74]}, "list_of_orders": [{"order": "the ground state's order (spins opposed in all of the Co–Co pairs at 3.67 Å, none at 5.08 Å and half at 7.27 Å)", "energy_meV_per_magnetic_atom": -29}, {"order": "spins opposed in all of the Co–Co pairs at 3.67 Å, half at 5.08 Å and half at 7.27 Å", "energy_meV_per_magnetic_atom": -22}, {"order": "spins opposed in half of the Co–Co pairs at 3.67 Å, none at 5.08 Å and 3/4 at 7.27 Å", "energy_meV_per_magnetic_atom": -19.6}, {"order": "spins opposed in all of the Co–Co pairs at 3.67 Å, all at 5.08 Å and half at 7.27 Å", "energy_meV_per_magnetic_atom": -12.4}, {"order": "parallel spins", "energy_meV_per_magnetic_atom": 0}]}, "ground_state": {"method": "r²SCAN", "program": "dft", "energy_above_hull_meV_per_atom": 50}, "notes_on_the_results": {"notes": ["By their coarse meshes of k-points, the list's energies can be several meV off.", "Spins are opposed in all of the Co–Co pairs at 3.66 Å and in none at 5.07 Å. The spins form alternating (110) layers, 3.5 Å apart.", "This is the lowest state found from 16 collinear starts. The list's distances and energies, per Co, are from rougher runs with fewer k-points, on the structure relaxed from parallel spins. With the two compared states relaxed and with the full k-points, this state lies 31 meV per Co below parallel spins. The list leaves out further states, from −8.3 up. In the list, the state at 0 is a metal."]}}